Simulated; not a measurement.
{"formula": "Th3Ni4Si4", "space_group": "Immm", "property": "plasma frequency and Fermi velocity", "method": {"name": "r²SCAN", "program": "The DFT code and BoltzTraP2 26.3.1", "known_error": "In our tests on 28 metals, its plasma frequencies missed the measured ones by 13% in the median and were mostly too high, most of all in the magnets Fe and FeSn, at 1.7 and 2.6 times the measured."}, "notes": ["BoltzTraP2 interpolated the bands from 1235 irreducible k-points. The sums over the Fermi surface are at 300 K, without spin–orbit coupling. The plasma frequency is Drude's, unscreened. All electrons are taken to have one mean free path λ, which isn't calculated. Correlations that make electrons heavier are left out."], "structure": {"cell": {"a": 4.087, "b": 4.109, "c": 23.196}, "sites": [["Th", "2a", 0, 0, 0], ["Th", "4j", 0.5, 0, 0.1525], ["Ni", "4i", 0, 0, 0.2485], ["Ni", "4j", 0.5, 0, 0.4024], ["Si", "4i", 0, 0, 0.4476], ["Si", "4j", 0.5, 0, 0.3012]], "relaxed_in": "r²SCAN", "starting_structure": "a calculated one from the Open Quantum Materials Database"}, "values": {"plasma_frequency_eV": 3.17, "rms_fermi_velocity_1e5_m_per_s": 3.29, "resistivity_times_mean_free_path_1e-16_ohm_m2": 18.0, "lowest_plasma_frequency_eV": 2.94, "highest_plasma_frequency_eV": 3.33, "resistivity_times_mean_free_path_along_best_axis_1e-16_ohm_m2": 15.9, "resistivity_times_mean_free_path_along_worst_axis_1e-16_ohm_m2": 22.5}, "ground_state": {"method": "r²SCAN", "program": "dft", "energy_above_hull_meV_per_atom": 0, "magnetic_order": "none"}, "notes_on_the_results": {"notes": ["The plasma frequency is 3.33 eV along a, 3.22 along b and 2.94 along c, with a root mean square of 3.17. On their own k-mesh, these sums have 0.63 states per eV and atom at the Fermi level.", "The resistivity times λ is 15.9 × 10⁻¹⁶ Ω m² along b, 16.8 along a and 22.5 along c, with a harmonic mean of 18.0."]}, "run_times": {"this_property": ["r²SCAN single point with band energies, 8 runs (11 atoms, 240 k-points): from 13 s (bands at 86 k-points) to 39 s (bands at 507 k-points) on 16 vCPUs (Intel Xeon), summing to 3.3 min.", "BoltzTraP2, band interpolation and Boltzmann transport, 4 runs (11 atoms, 8 bands): from 2 s (186 irreducible k-points) to 9 s (1,235 irreducible k-points) on 4 vCPUs (AMD EPYC), summing to 18 s.", "Together these used 54 vCPU-minutes."]}}